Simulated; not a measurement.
{"formula": "CuInHfTe3", "space_group": "P2_1/m", "property": "electric field gradients and quadrupole couplings", "method": {"name": "r²SCAN+rVV10", "program": "dft", "known_error": "In our tests on 74 crystals, 83 quadrupole couplings of various elements lay typically 10% from the measured ones, and within 25% four times in five, though small ones can be far off."}, "notes": ["The gradients are for atoms at rest. Vzz is the tensor's principal value of largest size. A coupling is the size of eQVzz/h, for the isotope's tabulated quadrupole moment Q (Stone, IAEA, INDC(NDS)-0833, 2021). A site's number counts its element's sites in the structure's order.", "Spin–orbit coupling is left out, which can move the gradients at and beside In, Hf and Te. In our tests it moved some heavy elements' by next to nothing, and Bi's in Bi₂Se₃ by over half.", "The remaining notes are on the crystal's structure and ground state.", "The ground state's two gaps alone don't show whether spin–orbit coupling has inverted the bands.", "r²SCAN+rVV10 puts Cu's and Ag's filled d levels too high, so such a compound's gap is typically 0.6 to 1.1 eV too narrow, and can close."], "caution": "Some of these results are doubtful; see the notes after them.", "values": {"sites": {"Cu": {"Vzz_1e21_V_per_m2": 1.82, "asymmetry": 0.09, "Vzz_axis": "at 26° to its shortest bond (to Te)", "isotope": "63Cu", "quadrupole_coupling_size_MHz": 9.68, "highest_NQR_line_MHz": 4.85}, "In": {"Vzz_1e21_V_per_m2": 3.84, "asymmetry": 0.04, "isotope": "115In", "quadrupole_coupling_size_MHz": 71.8, "highest_NQR_line_MHz": 12.0}, "Hf": {"Vzz_1e21_V_per_m2": -7.12, "asymmetry": 0.12, "isotope": "177Hf", "quadrupole_coupling_size_MHz": 581, "highest_NQR_line_MHz": 124}, "Te1": {"Vzz_1e21_V_per_m2": 13.0, "asymmetry": 0.04}, "Te2": {"Vzz_1e21_V_per_m2": -4.4, "asymmetry": 0.46}, "Te3": {"Vzz_1e21_V_per_m2": -11.1, "asymmetry": 0.84}}}, "structure": {"cell": {"a": 8.419, "b": 4.05, "c": 10.574, "beta": 111.02}, "sites": [["Cu", "2e", 0.0815, 0.25, 0.1034], ["In", "2e", 0.2885, 0.25, 0.8019], ["Hf", "2e", 0.7086, 0.25, 0.6734], ["Te", "2e", 0.0597, 0.25, 0.343], ["Te", "2e", 0.5587, 0.25, 0.3731], ["Te", "2e", 0.7513, 0.25, 0.948]], "relaxed_in": "r²SCAN+rVV10", "starting_structure": "a calculated one from the Alexandria database"}, "ground_state": {"method": "r²SCAN+rVV10", "program": "dft", "energy_above_hull_meV_per_atom": 76, "magnetic_order": "none"}, "notes_on_the_results": {"notes": ["By Löwdin's projections, Cu's d orbitals hold 9.79 electrons, and dxy + dx²−y² − (dxz + dyz)/2 − dz² is +0.03, with z along the axis of Vzz. These counts move charge from anions to cations, so they compare only between sites with like neighbours, and to about 0.03 electron. A positive imbalance makes Vzz more positive, but uneven p orbitals, which aren't counted, often outweigh it.", "Where the asymmetry is near 1, Vzz's sign and axis say little."]}, "run_times": {"this_property": ["r²SCAN+rVV10 single point with electric field gradients (12 atoms, 120 k-points): 11 s on 16 vCPUs (AMD EPYC).", "r²SCAN+rVV10 single point (12 atoms, 120 k-points): 11 s on 16 vCPUs (AMD EPYC).", "Together these used 5.9 vCPU-minutes."]}}